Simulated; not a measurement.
{"material": "amorphous SiO₂/largely crystalline HfO₂ with an oxide layer of 50% Lu and 50% Yb", "family": "dipole layers between amorphous silica and largely crystalline hafnia", "design": {"dopant": "Lu", "codopant": "Yb", "share": 50}, "added_cations_1e14_per_cm2": {"Lu": 3.63, "Yb": 3.63}, "method": "Learned potentials made this structure. NEP89 quenched the two films, and PET-MAD relaxed them, and then, with every mass set to 25 u, melted the middle of the stack at 5000 K, held it at 3200 K for 4.5 ps, cooled it to 1400 K in 9 ps and then to 100 K, and relaxed it. r²SCAN in VASP at 420 eV (PAW, Γ point, dipole correction) then relaxed it for up to 12 steps, towards 0.12 eV/Å. Atoms tagged 0 stayed where the potentials put them, and those tagged 2 moved as one body. A threshold shift is the vacuum step of a blank, which is the same stack with a layer of HfO₂, less this stack's. The learned potential is poor for open 4f shells, so it melted Lu in place of Yb, and only the DFT relaxation tells the two apart. There Yb is trivalent, with its 4f electrons held in the core, so their levels are left out of the gap. Our DFT code has no PAW file of Eu, Gd or Yb with 4f in the core, so VASP calculated these cells. The undoped ones are our DFT code's.", "check_against_measurements": "This method missed its check: for six elements, differences between mean shifts were 0.32 V off, where 0.25 was allowed and predicting no change gives 0.44. That supports a large change's direction, and not its size. The other quantities are unchecked. No measured shift was compared for Lu. No measured shift was compared for Yb.", "limits": "There is no silicon channel, gate metal or fixed charge, and the layer was put at the interface by hand. The potentials have no explicit long-range electrostatics. PET-MAD's energies favour large dipoles more than r²SCAN's do, so it probably exaggerates differences between layers. The slab's free faces can set its gap. The melt's height is fixed by an assumed volume for each oxide, which the added thickness mostly repeats.", "note": "This is one small glass. Its step scatters from glass to glass by 0.6 to 1.2 V, depending on the layer, so only the mean of many is a prediction. A state's shares are of its weight inside VASP's PAW spheres, and another division would give other shares.", "zero_of_the_shifts": "The blank only adds HfO₂ to HfO₂, which should shift nothing, yet its vacuum step lies 0.26 ± 0.05 V from that of the stack with no layer, for an unknown cause. So the zero of these shifts is unsure by about that much, and those from the blank were mostly more negative than the measured ones.", "threshold_shift_of_all_cells_V": {"mean": -0.288, "standard_error": 0.083, "cells": 128, "mean_from_the_stack_with_no_layer": -0.023}, "r2SCAN": {"vacuum_step_hafnia_less_silica_eV": -1.173, "slab_gap_eV": 4.103, "highest_filled_state_shares": {"O": 0.92, "Si": 0.0, "Hf": 0.07, "Yb": 0.0, "Lu": 0.0}, "lowest_empty_state_shares": {"O": 0.25, "Si": 0.04, "Hf": 0.26, "Yb": 0.38, "Lu": 0.07}, "threshold_shift_V": -0.209, "largest_force_left_eV_per_angstrom": 0.199, "dopants": {"Lu": {"effective_coordination_number": 5.37, "oxygen_bond_angstrom": 2.188, "share_of_its_oxygens_on_Si": 0.37, "share_of_its_oxygens_on_Hf": 0.58}, "Yb": {"effective_coordination_number": 4.94, "oxygen_bond_angstrom": 2.187, "share_of_its_oxygens_on_Si": 0.58, "share_of_its_oxygens_on_Hf": 0.37}}, "Si_O_Si_bridges": 41, "oxygens_on_one_Si": 14, "O_O_bonds": 0}, "structure_from_the_learned_potentials": {"cell_angstrom": [10.5, 10.5, 29.0], "elements": "O O O O O O O O Si O Si O O O Si O Si O O Si O Si O O Si Si Si O O O Si O O O Si O Si O O O Si O O O O O O O O Si Si Si Si O Si O O O O Si O O Si O Si O Si O O O Si Si Hf O O Hf Hf O O O O Hf O O O O O Hf O Hf O O O O Hf O O Hf O Hf O Hf O O O O O O Hf O O O O Hf Hf Hf O Hf O O Hf O O O Hf O Hf O O O Hf Hf O O Hf O Hf O O O Hf O Hf O Yb O O O Lu O O Lu O Yb Lu O O O O Yb O Lu O Yb", "tags": "00101010110110110010100000011110010101010110100010100010111100111010101121212222121221211112112121121212221122221211212211212212212211211112121111111111111111111111", "positions_angstrom": [[5.346, 7.885, 5.578], [6.791, 5.822, 5.979], [7.782, 3.097, 12.373], [0.037, 2.566, 6.794], [7.554, 3.578, 16.022], [3.437, 4.273, 8.213], [9.464, 2.22, 17.615], [1.665, 0.792, 5.826], [2.636, 1.479, 11.443], [7.119, 0.859, 10.698], [1.586, 2.216, 6.588], [6.983, 4.901, 9.718], [10.318, 9.415, 12.154], [2.336, 8.826, 7.324], [7.615, 10.293, 9.512], [1.802, 3.673, 10.05], [7.77, 0.373, 6.427], [4.191, 5.452, 5.955], [7.586, 6.491, 11.81], [1.474, 7.513, 7.801], [7.68, 0.918, 15.906], [8.383, 5.905, 6.248], [7.542, 0.557, 8.022], [5.347, 9.317, 7.775], [9.937, 8.491, 6.038], [5.214, 8.133, 8.889], [2.143, 9.734, 5.963], [2.211, 7.794, 15.38], [3.48, 0.377, 12.364], [3.915, 8.594, 9.732], [0.167, 10.161, 10.74], [5.153, 6.782, 7.974], [8.458, 3.424, 8.114], [2.933, 5.274, 11.776], [2.932, 2.97, 9.028], [3.584, 1.92, 10.148], [5.375, 6.476, 6.377], [5.999, 1.478, 13.036], [8.534, 5.994, 7.873], [2.494, 7.933, 11.812], [9.028, 3.075, 6.616], [4.05, 1.378, 14.742], [9.53, 4.872, 10.182], [8.937, 9.77, 6.128], [1.845, 7.054, 9.309], [9.098, 7.178, 5.502], [3.725, 9.862, 5.522], [1.899, 6.135, 7.021], [9.264, 10.212, 9.89], [8.52, 4.809, 8.984], [4.711, 0.576, 13.513], [2.922, 4.879, 6.782], [5.168, 9.394, 6.146], [10.449, 7.977, 7.493], [9.345, 9.849, 13.385], [0.84, 8.941, 5.259], [6.718, 8.863, 9.64], [1.089, 0.99, 11.132], [8.65, 0.741, 12.885], [4.311, 5.935, 12.08], [6.382, 10.398, 5.713], [2.355, 1.893, 7.975], [2.422, 8.236, 10.256], [5.559, 4.807, 12.192], [7.435, 1.522, 12.153], [8.192, 1.866, 5.919], [8.056, 2.209, 16.74], [2.261, 3.598, 5.99], [1.306, 9.372, 9.928], [8.988, 4.465, 5.764], [1.821, 4.093, 11.64], [6.472, 5.696, 10.996], [4.155, 2.374, 23.316], [10.037, 4.863, 16.58], [2.866, 4.127, 23.686], [5.761, 7.677, 18.245], [1.489, 4.126, 22.216], [0.367, 9.376, 21.919], [8.147, 5.869, 21.725], [8.141, 9.371, 21.724], [4.471, 6.146, 17.674], [4.152, 9.374, 23.316], [2.097, 3.819, 16.11], [5.62, 5.875, 21.918], [5.306, 7.624, 23.737], [7.081, 4.082, 20.09], [2.893, 9.374, 21.733], [5.631, 0.542, 18.527], [4.313, 2.009, 17.677], [0.648, 4.198, 17.946], [7.173, 5.882, 17.994], [8.111, 7.623, 23.677], [6.979, 0.67, 20.078], [5.115, 6.625, 10.776], [1.488, 7.627, 22.218], [7.081, 9.431, 18.099], [2.86, 0.624, 23.687], [3.025, 9.234, 19.606], [1.871, 7.584, 20.157], [4.157, 5.874, 23.314], [6.985, 2.252, 18.072], [6.74, 4.126, 22.211], [1.632, 9.313, 18.129], [0.052, 7.627, 23.741], [5.308, 4.125, 23.738], [2.863, 7.627, 23.689], [1.736, 0.583, 20.054], [9.53, 0.69, 19.793], [9.4, 9.374, 23.308], [2.897, 5.878, 21.732], [0.37, 2.377, 21.92], [5.616, 9.377, 21.921], [1.785, 4.138, 20.075], [9.402, 2.376, 23.309], [2.838, 2.006, 16.239], [0.539, 0.619, 18.367], [5.303, 0.626, 23.74], [3.13, 2.455, 19.666], [8.11, 0.627, 23.673], [0.05, 0.625, 23.737], [0.72, 8.889, 16.283], [4.255, 4.11, 19.392], [8.113, 4.128, 23.686], [9.419, 7.558, 19.456], [6.733, 0.626, 22.208], [8.144, 2.383, 21.725], [8.521, 9.328, 19.564], [0.372, 5.877, 21.924], [0.054, 4.124, 23.739], [9.661, 9.781, 17.641], [1.487, 0.626, 22.216], [9.402, 5.873, 23.311], [1.699, 2.367, 18.172], [1.482, 0.555, 16.336], [6.736, 7.626, 22.207], [4.329, 7.582, 19.735], [3.067, 5.933, 19.583], [4.246, 0.66, 19.909], [6.94, 7.626, 20.009], [2.895, 2.372, 21.734], [8.347, 5.902, 19.677], [5.617, 2.377, 21.92], [8.363, 2.471, 19.662], [9.563, 4.23, 19.363], [6.322, 3.79, 14.215], [8.108, 8.888, 13.799], [9.654, 7.674, 16.139], [7.573, 5.535, 14.187], [8.381, 5.945, 16.138], [0.544, 4.537, 12.456], [6.668, 7.696, 15.986], [3.09, 5.714, 16.08], [5.047, 9.519, 13.819], [5.653, 4.201, 17.734], [8.14, 9.332, 16.09], [2.496, 2.784, 12.39], [10.221, 9.897, 14.744], [4.546, 9.386, 18.02], [4.861, 4.382, 15.657], [3.128, 8.565, 13.614], [1.884, 5.787, 17.932], [6.59, 7.469, 13.82], [4.411, 6.799, 13.461], [9.051, 4.827, 12.19]]}, "structure_after_r2SCAN": {"cell_angstrom": [10.5, 10.5, 29.0], "elements": "O O O O O O O O Si O Si O O O Si O Si O O Si O Si O O Si Si Si O O O Si O O O Si O Si O O O Si O O O O O O O O Si Si Si Si O Si O O O O Si O O Si O Si O Si O O O Si Si Hf O O Hf Hf O O O O Hf O O O O O Hf O Hf O O O O Hf O O Hf O Hf O Hf O O O O O O Hf O O O O Hf Hf Hf O Hf O O Hf O O O Hf O Hf O O O Hf Hf O O Hf O Hf O O O Hf O Hf O Yb O O O Lu O O Lu O Yb Lu O O O O Yb O Lu O Yb", "tags": "00101010110110110010100000011110010101010110100010100010111100111010101121212222121221211112112121121212221122221211212211212212212211211112121111111111111111111111", "positions_angstrom": [[5.346, 7.885, 5.578], [6.791, 5.822, 5.979], [7.93, 3.03, 12.217], [0.037, 2.566, 6.794], [7.835, 3.39, 15.742], [3.437, 4.273, 8.213], [9.725, 1.993, 17.318], [1.665, 0.792, 5.826], [2.722, 1.377, 11.368], [7.209, 0.77, 10.637], [1.586, 2.216, 6.588], [6.985, 4.83, 9.67], [10.385, 9.265, 11.969], [2.336, 8.826, 7.324], [7.664, 10.215, 9.45], [1.823, 3.642, 10.083], [7.77, 0.373, 6.427], [4.191, 5.452, 5.955], [7.518, 6.5, 11.694], [1.474, 7.513, 7.801], [7.892, 0.704, 15.654], [8.383, 5.905, 6.248], [7.542, 0.557, 8.022], [5.347, 9.317, 7.775], [9.937, 8.491, 6.038], [5.214, 8.133, 8.889], [2.143, 9.734, 5.963], [2.417, 7.611, 15.219], [3.652, 0.274, 12.198], [3.953, 8.561, 9.775], [0.231, 10.086, 10.605], [5.153, 6.782, 7.974], [8.458, 3.424, 8.114], [2.943, 5.119, 11.956], [2.932, 2.97, 9.028], [3.65, 1.933, 10.108], [5.375, 6.476, 6.377], [6.186, 1.397, 12.938], [8.534, 5.994, 7.873], [2.497, 7.822, 11.795], [9.028, 3.075, 6.616], [4.246, 1.113, 14.584], [9.561, 4.914, 10.148], [8.937, 9.77, 6.128], [1.875, 6.994, 9.289], [9.098, 7.178, 5.502], [3.725, 9.862, 5.522], [1.899, 6.135, 7.021], [9.328, 10.139, 9.757], [8.52, 4.809, 8.984], [4.921, 0.417, 13.31], [2.922, 4.879, 6.782], [5.168, 9.394, 6.146], [10.449, 7.977, 7.493], [9.49, 9.745, 13.228], [0.84, 8.941, 5.259], [6.747, 8.796, 9.595], [1.175, 0.893, 11.037], [8.837, 0.668, 12.75], [4.343, 5.78, 12.092], [6.382, 10.398, 5.713], [2.355, 1.893, 7.975], [2.455, 8.159, 10.245], [5.615, 4.672, 12.13], [7.612, 1.451, 12.044], [8.192, 1.866, 5.919], [8.311, 2.006, 16.461], [2.261, 3.598, 5.99], [1.388, 9.306, 9.82], [8.988, 4.465, 5.764], [1.836, 3.954, 11.694], [6.438, 5.62, 10.926], [4.533, 2.172, 22.983], [10.265, 4.745, 16.444], [3.244, 3.925, 23.353], [6.084, 7.48, 17.975], [1.867, 3.924, 21.883], [0.745, 9.174, 21.587], [8.525, 5.667, 21.393], [8.52, 9.169, 21.392], [4.78, 5.958, 17.41], [4.53, 9.172, 22.984], [2.338, 3.664, 15.875], [5.998, 5.673, 21.586], [5.684, 7.422, 23.404], [7.421, 3.883, 19.764], [3.271, 9.172, 21.401], [5.934, 0.348, 18.242], [4.567, 1.813, 17.423], [0.985, 4.032, 17.682], [7.473, 5.686, 17.713], [8.489, 7.421, 23.345], [7.321, 0.47, 19.758], [5.032, 6.472, 10.738], [1.867, 7.425, 21.885], [7.377, 9.228, 17.841], [3.239, 0.422, 23.355], [3.353, 9.036, 19.289], [2.225, 7.384, 19.833], [4.535, 5.672, 22.981], [7.251, 2.07, 17.791], [7.118, 3.923, 21.878], [1.91, 9.131, 17.862], [0.43, 7.425, 23.408], [5.686, 3.922, 23.406], [3.241, 7.425, 23.357], [2.09, 0.397, 19.741], [9.864, 0.492, 19.516], [9.778, 9.172, 22.976], [3.275, 5.676, 21.4], [0.748, 2.174, 21.587], [5.994, 9.174, 21.588], [2.126, 3.948, 19.753], [9.78, 2.173, 22.977], [3.063, 1.839, 16.013], [0.844, 0.424, 18.104], [5.681, 0.423, 23.408], [3.451, 2.249, 19.351], [8.488, 0.425, 23.341], [0.428, 0.423, 23.405], [0.928, 8.702, 16.064], [4.575, 3.913, 19.117], [8.491, 3.925, 23.354], [9.747, 7.351, 19.128], [7.111, 0.424, 21.876], [8.522, 2.181, 21.393], [8.848, 9.12, 19.272], [0.75, 5.675, 21.592], [0.432, 3.921, 23.407], [9.941, 9.58, 17.39], [1.865, 0.424, 21.883], [9.78, 5.671, 22.979], [1.969, 2.167, 17.9], [1.749, 0.357, 16.074], [7.114, 7.424, 21.875], [4.67, 7.4, 19.446], [3.421, 5.75, 19.278], [4.589, 0.468, 19.628], [7.296, 7.417, 19.707], [3.273, 2.17, 21.401], [8.703, 5.684, 19.355], [5.995, 2.174, 21.588], [8.691, 2.265, 19.345], [9.9, 4.0, 19.104], [6.517, 3.63, 14.028], [8.244, 8.79, 13.63], [9.861, 7.498, 15.845], [7.75, 5.415, 13.978], [8.637, 5.773, 15.884], [0.541, 4.378, 12.484], [6.902, 7.532, 15.784], [3.381, 5.544, 15.829], [5.286, 9.351, 13.534], [5.957, 4.024, 17.506], [8.39, 9.153, 15.885], [2.513, 2.62, 12.39], [10.417, 9.745, 14.55], [4.855, 9.195, 17.73], [5.079, 4.161, 15.461], [3.292, 8.484, 13.523], [2.219, 5.608, 17.652], [6.717, 7.4, 13.656], [4.523, 6.676, 13.444], [9.094, 4.855, 12.153]]}, "run_times": ["melt and quench of 2 cells with the learned potential PET-MAD, 64 runs (164 atoms): 2,031 to 5,452 s each on 4 vCPUs (AMD EPYC, Intel Xeon).", "r²SCAN relaxation in VASP, 128 runs (164 atoms): 2,058 to 8,592 s each on 16 vCPUs (AMD EPYC, Intel Xeon).", "HSE06 single point in VASP, 4 runs (164 atoms): 1,301 to 2,022 s each on 16 vCPUs (AMD EPYC, Intel Xeon)."]}